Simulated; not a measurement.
{"formula": "In2NpO6", "space_group": "P4_2/mnm", "property": "band gap", "method": {"name": "HSE06, without phonons or spin–orbit coupling", "program": "dft", "known_error": "We have no test on such magnets, and in our tests on four magnetic dioxides of actinides HSE06 missed the measured gap by 0.3 eV on average."}, "notes": ["Whether the gap is direct is judged in the zone of the magnetic cell, which is twice as large as the crystal's primitive cell and folds its bands.", "Spin–orbit coupling, which is left out, splits a partly filled f shell, and may change this gap markedly.", "The remaining notes are on the crystal's structure and ground state.", "A partly filled 5f shell has several states in r²SCAN, and a calculation can end in one that is up to 0.1 eV per atom above the lowest, with another gap and another ranking of the magnetic orders.", "The ground state's moments on neptunium are the spins alone, without the orbital moments that spin–orbit coupling brings. The real moments on neptunium, and their order, may be quite different, or they may vanish.", "r²SCAN puts the filled 5f levels of neptunium too high and the empty ones too low, so the real gap may be much wider than r²SCAN's, as it was by 1.5 to 2 eV in our tests of three dioxides.", "r²SCAN can choose the wrong magnetic order, or give one to a crystal that really has none."], "caution": "The crystal's structure or ground state is in some doubt; see the notes after the results.", "structure": {"cell": {"a": 4.933, "c": 9.895}, "sites": [["In", "4e", 0, 0, 0.3341], ["Np", "2a", 0, 0, 0], ["O", "4f", 0.2968, 0.2968, 0], ["O", "8j", 0.307, 0.307, 0.3402]], "relaxed_in": "r²SCAN", "starting_structure": "a calculated one from the Alexandria database"}, "values": {"band_gap_eV": 3.36, "gap_type": "direct", "least_direct_gap_eV": 3.36, "band_gap_with_spin_orbit_eV": null}, "ground_state": {"method": "r²SCAN", "program": "dft", "energy_above_hull_meV_per_atom": 4, "band_gap_eV": 1.82, "band_gap_with_spin_orbit_eV": 1.69, "magnetic_order": "antiferromagnetic"}, "notes_on_the_results": {"notes": ["HSE06 with spin–orbit coupling isn't set up here for magnets. The change that the coupling makes in r²SCAN would leave a gap of 3.24 eV, but what it does to this partly filled shell there needn't hold in HSE06.", "The remaining notes are on the crystal's structure and ground state.", "The ground state's band edges weren't searched for again with spin–orbit coupling, so its gap with that may be too wide."]}, "run_times": {"this_property": ["HSE06 single point with band energies, 2 runs (36 atoms, 45 k-points, bands at 7 k-points, spin-polarised): 14 to 19 min each on 32 vCPUs (Intel Xeon).", "PBEsol+U single point, 2 runs (36 atoms, 12 k-points, spin-polarised): 37 to 42 s each on 4 vCPUs (Intel Xeon).", "PBEsol+U search for the lowest filling of the orbitals (36 atoms, 12 k-points, spin-polarised, light settings): 39 s on 4 vCPUs (Intel Xeon).", "Together these used 17 vCPU-hours."]}}